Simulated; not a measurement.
{"step": "SiBr3* → SiBr2* + Br*", "face": "Mo(321)", "about": "Part of a network of reactions for the thermal atomic layer deposition of Mo on itself. The slab was cut from the crystal at rev-vdW-DF2's lattice (a = 3.149 Å), and is 8.2 Å thick, with its lowest 45% of atoms held. It has narrow (110) terraces, between close-packed steps. In rev-vdW-DF2's tests of this slab with Cl, CO and an adatom, a finer k-mesh than the energies' moved an energy of adsorption by up to 0.02 eV (0.9%), a wider cell (where the site was the same) by 0.010 eV (0.5%), and more held layers by 0.007 eV (0.4%), where the percentages are of those energies' mean size.", "method": "Plane-wave PAW DFT in our DFT code. rev-vdW-DF2 made the structures and vibrations, from starts that learned potentials proposed, and r²SCAN+rVV10, optB88-vdW and RPBE are single points on those structures. optB88-vdW is close kin to rev-vdW-DF2, so their agreement shows little, and RPBE has no dispersion, so it binds large fragments too weakly. A star marks what is adsorbed. Each fragment is alone in its cell on a clean face, where a film that grows is crowded and rough. Energies are electronic, with no zero-point energy unless they say so. The slab is Mo66, with its lowest 30 atoms held, in a cell of 1.11 nm² by 25 Å, with a dipole correction. Its k-mesh is 2×2 shifted for structures and 3×3 for energies, which are extrapolated from a Gaussian smearing of 0.2 eV. Each energy had a search for lower electronic states. rev-vdW-DF2's also tested for a magnet, and the other methods have spin only where it found one. Wavenumbers are with the slab held still, so by the reduced mass the stretch of a bond to one of its atoms is too low, by up to about half where that atom is much the lighter. Reactants and products are each at their lowest found, and apart, from runs that aren't among those timed here. Atoms count as bonded within 1.22 times the sum of their covalent radii plus 0.1 Å, and hollows of different stacking aren't told apart.", "search": "The learned potential PET-MAD began 18 scans and 40 guesses with the bonds half made, and refined the lowest, which it also tried at 24 other places. Another learned potential climbed from 32 copies of the lowest tops. DFT tried 3 of the lowest paths, and a lower one may exist. Moves between sites and conformers are taken to be faster than the step. One calculator jumped between all these structures, which is the likely cause of any warning on its trajectory's energy.", "known_errors": ["Against 15 barriers of small molecules on Ru, Rh, Ir and NiAl, derived from measurements (three are those of functionals that match molecular beams, one of them RPBE), the mean absolute error was 0.41 eV (46% of the mean size) in rev-vdW-DF2, 0.50 (55%) in r²SCAN+rVV10, 0.35 (39%) in optB88-vdW and 0.16 (18%) in RPBE. On average rev-vdW-DF2 put the 7 from the gas 0.56 eV (77%) too low, the 5 splittings on the surface 0.29 eV (31%) too low and the 3 recombinations 0.28 eV (22%) too high. In rev-vdW-DF2, 29 differences between them of over 0.2 eV (0.87 on average) were 58% off, and 86% had the right sign. So rev-vdW-DF2 missed our pass mark (0.2 eV and 25%, with differences under 50% off and 85% right in sign). RPBE met it. Trends between faces are barely tested. No measured case had a halogen, a precursor or a large ligand, or was on Mo or a silicide.", "A random 162 steps were searched again on PET-MAD alone, about three times as hard and from another seed. In rev-vdW-DF2 its top was over 0.1 eV lower (about 14% of a typical barrier) in 24, and that much higher in 11. Only 10 of the lower ones were converged saddles that lead to the products, and those were at most 0.5 eV lower.", "As a test of the program alone, VASP made r²SCAN+rVV10 single points on the same structures for 1099 steps of smaller fragments without spin. Its barriers differed from our DFT code's by a mean 0.004 eV (0.6% of their mean size), and by at most 0.03."], "outcome": "The top is a saddle that was converged on DFT's forces, with a negative curvature along its mode. DFT relaxations from its two sides gave the structures before and after it. Those could stop at 0.05 eV/Å, so either may be a shelf and no true minimum.", "top_above_the_reactants_eV": {"rev-vdW-DF2": 0.06, "r²SCAN+rVV10": 0.12, "optB88-vdW": 0.08, "RPBE": 0.1, "range": "0.06 eV, of values near zero (0.06 eV without RPBE)"}, "rates": {"about": "By transition-state theory, at kT/h over the highest in free energy of the top and the two sides, with no tunnelling, diffusion or count of equivalent paths. Where two fragments meet, a constant is per site, and is to be multiplied by both coverages. The adsorbate's atoms vibrate harmonically on a rigid slab, with imaginary modes and those under 50 cm⁻¹ raised to that, which understates the entropy of what is loosely bound.", "°C": [200, 300, 400], "forward": {"rev-vdW-DF2_zero_point_change_to_the_top_eV": -0.01, "rev-vdW-DF2_prefactor_over_the_top_at_300_°C_per_s": "3.9e+12", "log10_rate_constant_per_s": {"rev-vdW-DF2": [12.1, 12.2, 12.3], "r²SCAN+rVV10": [11.5, 11.7, 11.8], "optB88-vdW": [11.9, 12.0, 12.1], "RPBE": [11.6, 11.8, 11.9], "range": [0.6, 0.5, 0.5], "range_without_RPBE": [0.6, 0.5, 0.5]}}}, "in_rev-vdW-DF2": {"apart": {"SiBr3*": "Br to 1 Mo; Br to 2 Mo (×2)", "Br*": "Br to 2 Mo"}, "along_the_path": {"before": {"eV_against_the_top_on_the_structures_mesh": -0.05, "parting_Si2–Br4_Å": 2.48, "bonded": "Br to 1 Mo; Br to 2 Mo (×2)"}, "top": {"eV_against_the_top_on_the_structures_mesh": 0.0, "parting_Si2–Br4_Å": 2.6, "bonded": "Br to 1 Mo; Br to 2 Mo (×2)"}, "after": {"eV_against_the_top_on_the_structures_mesh": -3.42, "parting_Si2–Br4_Å": 3.36, "bonded": "Br to 2 Mo (×2); Si to 4 Mo; Br to 3 Mo"}}, "at_the_top": {"bonds_to_the_slab_Å": {"Br1–Mo(s)": [2.61], "Br3–Mo(s)": [2.69, 2.73], "Br4–Mo(s)": [2.68, 2.82]}, "own_bonds_Å": {"Br1–Si2": 2.5, "Si2–Br3": 2.54, "Si2–Br4": 2.6}, "bader_charge_e": -0.81, "bader_charges_e": {"Br1": -0.53, "Si2": 0.78, "Br3": -0.54, "Br4": -0.51}, "work_function_eV": {"clean": 4.45, "with_it": 4.1}, "d_band_centre_of_the_bonded_atoms_when_clean_eV": -0.17, "largest_move_of_a_slab_atom_Å": 0.11, "wavenumbers_cm-1": "84i 25 30 36 60 67 110 120 127 180 207 223", "structure_Å": "Br1 0.00 0.00 2.65; Si2 -2.26 0.91 3.21; Br3 -2.12 3.24 2.22; Br4 -3.93 -0.25 1.58; Mo(s) 0.36 -0.28 0.08; Mo(s) -3.68 3.59 0.05; Mo(s) -1.66 1.65 0.04; Mo(s) -4.67 1.18 -0.73; Mo(s) -2.67 -0.76 -0.72"}}, "notes": ["SiBr2* has no energy, as it relaxed to 2 Br* + Si*.", "Past the top further bonds part, to give 3 Br* + Si*, so the path doesn't end at the equation's products, and any backward rate follows only from detailed balance."], "run_times": ["a search for a fragment's poses with the learned potential PET-MAD (70 atoms): 325 s on 16 vCPUs (AMD EPYC).", "a search for a step's saddles with the learned potential PET-MAD (70 atoms): 774 s on 16 vCPUs (Intel Xeon).", "rev-vdW-DF2 search for a saddle and its ends in our DFT code, with the learned potential PET-MAD choosing the steps (70 atoms): 1,325 s on 16 vCPUs (AMD EPYC).", "rev-vdW-DF2 relaxation of a slab in our DFT code (66 atoms): 29 s on 16 vCPUs (AMD EPYC).", "rev-vdW-DF2 single point on a slab in our DFT code, with a search for lower electronic states, 3 runs (66 to 70 atoms): 16 to 384 s each on 16 vCPUs (AMD EPYC).", "r²SCAN+rVV10 single point on a slab in our DFT code, with a search for lower electronic states, 2 runs (66 to 70 atoms): 117 to 407 s each on 16 vCPUs (AMD EPYC, Intel Xeon).", "optB88-vdW single point on a slab in our DFT code, with a search for lower electronic states, 2 runs (66 to 70 atoms): 36 to 67 s each on 16 vCPUs (AMD EPYC, Intel Xeon).", "RPBE single point on a slab in our DFT code, with a search for lower electronic states, 2 runs (66 to 70 atoms): 34 to 129 s each on 16 vCPUs (AMD EPYC, Intel Xeon).", "searches for saddles and their ends with a learned potential, and not DFT (70 atoms): 18 s on one shared H100.", "rev-vdW-DF2 force constants of an adsorbate by finite differences in our DFT code (70 atoms): 875 s on 16 vCPUs (Intel Xeon)."]}